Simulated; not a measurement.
{"fragment": "CH2C(O)CHCO", "formula": "C4H3O2", "face": "Rh(100)", "about": "Part of a network of reactions for the thermal atomic layer deposition of Rh on itself. The slab was cut from the crystal at rev-vdW-DF2's lattice (a = 3.811 Å), and is 7.6 Å thick, with its lowest 60% of atoms held. In rev-vdW-DF2 its surface energy is 14% above that of the lowest face that was tried, (111). In rev-vdW-DF2's tests of this slab with Cl, CO and an adatom, a finer k-mesh than the energies' moved an energy of adsorption by up to 0.01 eV (0.6%), a wider cell (where the site was the same) by 0.007 eV (0.4%), and more held layers by 0.02 eV (1.1%), where the percentages are of those energies' mean size.", "method": "Plane-wave PAW DFT. rev-vdW-DF2 made the structures and vibrations, from starts that learned potentials proposed, and r²SCAN+rVV10, optB88-vdW and RPBE are single points on those structures. optB88-vdW is close kin to rev-vdW-DF2, so their agreement shows little, and RPBE has no dispersion, so it binds large fragments too weakly. A star marks what is adsorbed. Each fragment is alone in its cell on a clean face, where a film that grows is crowded and rough. Energies are electronic, with no zero-point energy unless they say so. The slab is Rh80, with its lowest 48 atoms held, in a cell of 1.16 nm² by 22.5 Å, with a dipole correction. Its k-mesh is 2×2 shifted for structures and 3×3 for energies, which are extrapolated from a Gaussian smearing of 0.2 eV. Each energy had a search for lower electronic states. rev-vdW-DF2's also tested for a magnet, and the other methods have spin only where it found one. Free molecules and solids were relaxed in rev-vdW-DF2 too, in cells and meshes of their own, and each method has one cutoff for them and the slab. Atoms count as bonded within 1.22 times the sum of their covalent radii plus 0.1 Å, and hollows of different stacking aren't told apart. Wavenumbers are with the slab held still, so by the reduced mass the stretch of a bond to one of its atoms is too low, by up to about half where that atom is much the lighter.", "search": "The learned potential PET-MAD relaxed 112 starts, which were made by docking it at random sites. It then tried 96 changes to the lowest. Another learned potential relaxed 144 more starts. DFT relaxed 2 of the proposed structures.", "known_errors": ["Against 9 binding energies of H, O and small molecules on Ru, Rh and Ir, derived from measurements, the mean absolute error was 0.33 eV (29% of the mean size) in rev-vdW-DF2, 0.49 (43%) in r²SCAN+rVV10, 0.33 (29%) in optB88-vdW and 0.29 (25%) in RPBE. In rev-vdW-DF2, all of them were too strong. RPBE's error is mostly that of NH₃ and two alkanes, which it binds too weakly or not at all. In rev-vdW-DF2, 7 differences between them of over 0.2 eV (0.61 on average) were 25% off, and 100% had the right sign. So rev-vdW-DF2 missed our pass mark (0.2 eV and 25%, with differences under 50% off and 85% right in sign). Trends between faces are barely tested. No measured case had a halogen, a precursor or a large ligand, or was on Mo or a compound.", "A random 75 early fragments were searched again, about three times as hard and from another seed. In rev-vdW-DF2 that found a state over 0.1 eV lower (3% of a mean formation energy) in 6 of them, by at most 0.8 eV. The larger ones among them had had about 50 to 65 starts on PET-MAD, where later ones have 112."], "first_starts_that_became_something_else_on_PET-MAD": {"CH2C(O)CCO* + H*": 2, "CHC(O)CH2CO*": 1, "cyclo[C(O)CH(CO)CH2]*": 1}, "formation_energy_eV": {"reaction": "4 CH4(g) + 2 H2O(g) → CH2C(O)CHCO* + 8.5 H2(g)", "rev-vdW-DF2": 3.48, "r²SCAN+rVV10": 3.68, "optB88-vdW": 3.44, "RPBE": 5.76, "range": "2.32 eV, 57% of their mean size (0.24 eV without RPBE)", "signs": "agree"}, "in_rev-vdW-DF2": {"bonded": "C to 1 Rh (×3); O to 2 Rh (×2); C to 2 Rh", "bonds_to_the_slab_Å": {"C1–Rh(s)": [2.15], "C4–Rh(s)": [2.53], "O5–Rh(s)": [2.07, 2.19], "C6–Rh(s)": [2.15], "C8–Rh(s)": [2.0, 2.16], "O9–Rh(s)": [2.17, 2.19]}, "own_bonds_Å": {"C1–H2": 1.09, "C1–H3": 1.09, "C1–C4": 1.43, "C4–O5": 1.35, "C4–C6": 1.45, "C6–H7": 1.09, "C6–C8": 1.44, "C8–O9": 1.32}, "bader_charge_e": -0.95, "bader_charges_e": {"C1": -0.1, "H2": 0.05, "H3": 0.06, "C4": 0.56, "O5": -1.0, "C6": -0.07, "H7": 0.08, "C8": 0.48, "O9": -1.01}, "work_function_eV": {"clean": 5.37, "with_it": 4.95}, "d_band_centre_of_the_bonded_atoms_when_clean_eV": -1.69, "largest_move_of_a_slab_atom_Å": 0.23, "wavenumbers_cm-1": "145 182 241 262 320 338 374 400 427 472 562 577 620 704 785 876 901 964 1056 1136 1240 1290 1356 1426 3013 3066 3101", "poses_and_their_eV_above_it_on_the_structures_mesh": [["C to 1 Rh (×3); O to 2 Rh (×2); C to 2 Rh", 0.0], ["C to 1 Rh (×3); O to 1 Rh; C to 2 Rh; O to 2 Rh", 0.43]], "structure_Å": "C1 0.00 0.00 2.24; H2 -0.96 -0.13 2.74; H3 0.56 0.89 2.52; C4 0.76 -1.19 1.99; O5 2.06 -1.10 1.64; C6 0.27 -2.54 2.13; H7 -0.50 -2.81 2.86; C8 1.07 -3.52 1.42; O9 1.02 -4.82 1.62; Rh(s) -0.34 0.10 0.11; Rh(s) 2.43 -2.71 0.20; Rh(s) 2.42 0.17 0.04; Rh(s) -0.39 -2.63 0.09; Rh(s) -0.37 -5.36 0.04; Rh(s) 2.44 -5.38 0.05"}, "run_times": ["a search for a fragment's poses with the learned potential PET-MAD (89 atoms): 1,093 s on 16 vCPUs (Intel Xeon).", "relaxations with a learned potential, and not DFT (89 atoms): 33 s on one shared H100.", "rev-vdW-DF2 relaxation of a slab, 3 runs (80 to 89 atoms): 67 to 171 s each on 16 vCPUs (AMD EPYC, Intel Xeon).", "rev-vdW-DF2 single point on a slab, with a search for lower electronic states, 3 runs (80 to 89 atoms): 26 to 1,235 s each on 16 vCPUs (AMD EPYC, Intel Xeon).", "r²SCAN+rVV10 single point on a slab, with a search for lower electronic states, 2 runs (80 to 89 atoms): 309 to 405 s each on 16 vCPUs (Intel Xeon).", "optB88-vdW single point on a slab, with a search for lower electronic states, 2 runs (80 to 89 atoms): 66 to 98 s each on 16 vCPUs (AMD EPYC, Intel Xeon).", "RPBE single point on a slab, with a search for lower electronic states, 2 runs (80 to 89 atoms): 41 to 79 s each on 16 vCPUs (AMD EPYC, Intel Xeon).", "rev-vdW-DF2 force constants of an adsorbate by finite differences in the DFT code, 2 runs (89 atoms): 398 to 2,246 s each on 16 vCPUs (AMD EPYC, Intel Xeon)."]}